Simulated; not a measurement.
{"series": "Trapped holes in amorphous In–Ga–Zn oxide (In:Ga:Zn = 2:1:3)", "what_changes": "the site", "about": "These values are gathered from the members' own records, and the series may have further members that aren't given here. A pair of members is compared in the methods that have both. The methods disagree on it if two put it in opposite orders, each by more than any stated margin, and it's otherwise too close to tell if one is within that margin. Signs are counted likewise. A percentage is null where the mean size is within the margin. Agreement between methods doesn't show that they're right.", "quantities": [{"quantity": "the level (+2/0) from the conduction edge, in eV", "methods_and_checks": ["Plane-wave PAW DFT in our DFT code, in periodic amorphous cells of about 72 metal atoms that a learned potential quenched and r²SCAN relaxed. r²SCAN found the structures, and the hybrids are single points there. DD-PBE0 has 1/ε∞ of exact exchange, and HISS is a double range-separated hybrid. Each site is an O that was chosen for having the largest share of its cell's highest filled level in r²SCAN. \"HSE06, relaxed\" is no single point, but has each structure converged again in HSE06. At each charge DFT relaxed starting structures about the site. Where a first round of those gave a form of the wanted sort, with an even number of electrons, a learned potential proposed more. The lowest form of that sort was taken, which needn't be the lowest in the cell. Where hops were searched, it then settled, step by step, into any lower minimum that it reaches with its charge kept, either over less than 0.2 eV or, if that minimum is no hop away, by a way no higher than its lowest hop. The film wasn't annealed about it. No atom comes or goes, and charge 0 is the perfect film. At +2 two O are bonded, as a peroxide. The first starts lay within about 3.5 Å of the chosen O, and were followed wherever they relaxed to. At +1 one hole is trapped, within 4.2 Å of the chosen O, and may lie on other atoms. A single hole counts as trapped if two atoms have at least 0.45 of its spin in r²SCAN, by Hirshfeld's moments. r²SCAN tends to spread a hole, and to distort the film too little about it. It may find none where a hybrid would, and the hybrids' single points may bind one too weakly. That, or a missed form, would make the correlation energy U too low. So a hole was also relaxed in HSE06 directly, with the metals pushed back from one O near the defect, and the spin set there. It began from r²SCAN's lowest minimum, or from the form with no hole, and r²SCAN's starts may include its result. In \"HSE06, relaxed\", levels and comparisons between sites take the lower of the two forms, unless that hole went over 4.2 Å away. Where it's over 0.1 eV the lower, those comparisons leave out the other methods' values that involve this charge, as a film's means always do. They leave out those values in every method where HSE06's hole didn't stay at the defect, and r²SCAN's lies over 0.2 eV above one that spread or went elsewhere. A formation energy has the Fermi level at the same method's conduction edge and has Kumagai and Oba's correction for a charge's images. A level (q/q′) is the Fermi level at which those charges' lowest forms tie. Unless they say otherwise, levels are counted from the same method's conduction edge in the perfect cell, with its atoms at rest, so a positive one is in the band. The valence edge is that cell's highest filled level, and a level under it means that the holes would rather be in the band. Two charges' forms may lie at different places, and what is calculated from both then includes the energy of that move. A site that has no such form, as one that traps nothing, has no value. At 30 sites of ten such defects in three compositions, r²SCAN's search was repeated with up to twice the starts and other random shakes. Of their 55 forms, 51 kept their energy within 0.05 eV. The other four differed by 0.3 to 0.5 eV (20 to 35% of r²SCAN's mean gap), two each way, so a search can miss a lower form. In cells four times as large, relaxed again in r²SCAN at the lower cutoff and with no new search, 55 formation energies moved by 0.13 eV, and 39 levels by 0.12 (root mean squares; both about 9% of that gap). Those of charged added O, of two holes and of two trapped electrons moved by up to 0.5. One lone hole spread further there. At the same structures, 16 r²SCAN levels differed in VASP by 0.04 eV, and 47 formation energies by 0.08 (root mean squares; 3 and 6% of that gap). From each method's conduction edge, 27 two-electron levels of added O, and of N, F or Cl in an O's place, lay on average 0.60 eV higher in r²SCAN than in the RPA with G₀W₀'s edge, and 0.42 higher in HSE06 (20 and 14% of G₀W₀'s gap). DD-PBE0's and HISS's differed from the RPA's by 2 and 4% of it (root mean squares). No energy or level of this defect in an amorphous film was compared with a measurement, so those and their trends with composition are unchecked. We found no sound measured energy of a peroxide of In, Ga or Zn. In crystals, the enthalpies of making Li₂O₂, SrO₂ and BaO₂ from their metals' oxides and O₂ were compared with measured ones, at 298 K and with r²SCAN's harmonic modes. HSE06's were too high by 0.29 eV for each added O (a root mean square; 49% of their size), which misses our bar of 0.2 eV, DD-PBE0's by 49%, HISS's by 41% and r²SCAN's by 27%. HSE06's changes between metals were off by 17% of the measured changes, within our bar of 50%. In crystalline β-Ga₂O₃ a spin resonance is put down to a hole that traps itself on one O, though that is disputed. r²SCAN's search found none there, which is a miss. HSE06's direct relaxation was added after that, and so doesn't count, but traps one, with its level 0.14 eV (3% of the gap) over the valence edge. HSE06's gap of amorphous InGaZnO₄ is 21% under measured ones, and DD-PBE0's and HISS's are 8 to 9% over."], "members": [{"member": "cell 1, site 99", "note": "Its defect led to a lower form of the cell.", "r²SCAN": -1.11, "HSE06": -1.21, "DD-PBE0": -1.56, "HISS": -1.68, "HSE06, relaxed": -1.22}, {"member": "cell 2, site 95", "r²SCAN": -1.25, "HSE06": -1.41, "DD-PBE0": -1.77, "HISS": -1.92, "HSE06, relaxed": -1.43}, {"member": "cell 3, site 91", "r²SCAN": -1.52, "HSE06": -1.73, "DD-PBE0": -2.08, "HISS": -2.2, "HSE06, relaxed": -1.77}, {"member": "cell 4, site 81", "r²SCAN": -1.11, "HSE06": -1.22, "DD-PBE0": -1.56, "HISS": -1.61, "HSE06, relaxed": -1.26}, {"member": "cell 5, site 140", "r²SCAN": -1.25, "HSE06": -1.47, "DD-PBE0": -1.82, "HISS": -1.97, "HSE06, relaxed": -1.5}, {"member": "cell 6, site 128", "r²SCAN": -1.15, "HSE06": -1.32, "DD-PBE0": -1.67, "HISS": -1.82, "HSE06, relaxed": -1.34}, {"member": "cell 7, site 151", "r²SCAN": -1.3, "HSE06": -1.49, "DD-PBE0": -1.83, "HISS": -1.86, "HSE06, relaxed": -1.51}], "agreement": {"margin": 0.05, "all methods": {"on_each_member's_sign": {"agree": 7, "disagree": 0}, "on_each_pair's_order": {"agree": 14, "disagree": 1, "too_close_to_tell": 6}}, "HSE06 against r²SCAN": {"on_each_member's_sign": {"agree": 7, "disagree": 0}, "on_each_pair's_order": {"agree": 15, "disagree": 0, "too_close_to_tell": 6}, "mean_difference": -0.166, "mean_absolute_difference_as_percent_of_the_mean_size": 13.3, "mean_absolute_difference_in_changes_between_members_as_percent_of_their_mean_size": 34.5}, "DD-PBE0 against r²SCAN": {"on_each_member's_sign": {"agree": 7, "disagree": 0}, "on_each_pair's_order": {"agree": 15, "disagree": 0, "too_close_to_tell": 6}, "mean_difference": -0.514, "mean_absolute_difference_as_percent_of_the_mean_size": 41.4, "mean_absolute_difference_in_changes_between_members_as_percent_of_their_mean_size": 34.5}, "HISS against r²SCAN": {"on_each_member's_sign": {"agree": 7, "disagree": 0}, "on_each_pair's_order": {"agree": 14, "disagree": 0, "too_close_to_tell": 7}, "mean_difference": -0.624, "mean_absolute_difference_as_percent_of_the_mean_size": 50.3, "mean_absolute_difference_in_changes_between_members_as_percent_of_their_mean_size": 58.5}, "HSE06, relaxed against r²SCAN": {"on_each_member's_sign": {"agree": 7, "disagree": 0}, "on_each_pair's_order": {"agree": 15, "disagree": 0, "too_close_to_tell": 6}, "mean_difference": -0.191, "mean_absolute_difference_as_percent_of_the_mean_size": 15.4, "mean_absolute_difference_in_changes_between_members_as_percent_of_their_mean_size": 38.0}}}, {"quantity": "the level (+2/+1) from the conduction edge, in eV", "methods_and_checks": ["Plane-wave PAW DFT in our DFT code, in periodic amorphous cells of about 72 metal atoms that a learned potential quenched and r²SCAN relaxed. r²SCAN found the structures, and the hybrids are single points there. DD-PBE0 has 1/ε∞ of exact exchange, and HISS is a double range-separated hybrid. Each site is an O that was chosen for having the largest share of its cell's highest filled level in r²SCAN. \"HSE06, relaxed\" is no single point, but has each structure converged again in HSE06. At each charge DFT relaxed starting structures about the site. Where a first round of those gave a form of the wanted sort, with an even number of electrons, a learned potential proposed more. The lowest form of that sort was taken, which needn't be the lowest in the cell. Where hops were searched, it then settled, step by step, into any lower minimum that it reaches with its charge kept, either over less than 0.2 eV or, if that minimum is no hop away, by a way no higher than its lowest hop. The film wasn't annealed about it. No atom comes or goes, and charge 0 is the perfect film. At +2 two O are bonded, as a peroxide. The first starts lay within about 3.5 Å of the chosen O, and were followed wherever they relaxed to. At +1 one hole is trapped, within 4.2 Å of the chosen O, and may lie on other atoms. A single hole counts as trapped if two atoms have at least 0.45 of its spin in r²SCAN, by Hirshfeld's moments. r²SCAN tends to spread a hole, and to distort the film too little about it. It may find none where a hybrid would, and the hybrids' single points may bind one too weakly. That, or a missed form, would make the correlation energy U too low. So a hole was also relaxed in HSE06 directly, with the metals pushed back from one O near the defect, and the spin set there. It began from r²SCAN's lowest minimum, or from the form with no hole, and r²SCAN's starts may include its result. In \"HSE06, relaxed\", levels and comparisons between sites take the lower of the two forms, unless that hole went over 4.2 Å away. Where it's over 0.1 eV the lower, those comparisons leave out the other methods' values that involve this charge, as a film's means always do. They leave out those values in every method where HSE06's hole didn't stay at the defect, and r²SCAN's lies over 0.2 eV above one that spread or went elsewhere. A formation energy has the Fermi level at the same method's conduction edge and has Kumagai and Oba's correction for a charge's images. A level (q/q′) is the Fermi level at which those charges' lowest forms tie. Unless they say otherwise, levels are counted from the same method's conduction edge in the perfect cell, with its atoms at rest, so a positive one is in the band. The valence edge is that cell's highest filled level, and a level under it means that the holes would rather be in the band. Two charges' forms may lie at different places, and what is calculated from both then includes the energy of that move. A site that has no such form, as one that traps nothing, has no value. At 30 sites of ten such defects in three compositions, r²SCAN's search was repeated with up to twice the starts and other random shakes. Of their 55 forms, 51 kept their energy within 0.05 eV. The other four differed by 0.3 to 0.5 eV (20 to 35% of r²SCAN's mean gap), two each way, so a search can miss a lower form. In cells four times as large, relaxed again in r²SCAN at the lower cutoff and with no new search, 55 formation energies moved by 0.13 eV, and 39 levels by 0.12 (root mean squares; both about 9% of that gap). Those of charged added O, of two holes and of two trapped electrons moved by up to 0.5. One lone hole spread further there. At the same structures, 16 r²SCAN levels differed in VASP by 0.04 eV, and 47 formation energies by 0.08 (root mean squares; 3 and 6% of that gap). From each method's conduction edge, 27 two-electron levels of added O, and of N, F or Cl in an O's place, lay on average 0.60 eV higher in r²SCAN than in the RPA with G₀W₀'s edge, and 0.42 higher in HSE06 (20 and 14% of G₀W₀'s gap). DD-PBE0's and HISS's differed from the RPA's by 2 and 4% of it (root mean squares). No energy or level of this defect in an amorphous film was compared with a measurement, so those and their trends with composition are unchecked. We found no sound measured energy of a peroxide of In, Ga or Zn. In crystals, the enthalpies of making Li₂O₂, SrO₂ and BaO₂ from their metals' oxides and O₂ were compared with measured ones, at 298 K and with r²SCAN's harmonic modes. HSE06's were too high by 0.29 eV for each added O (a root mean square; 49% of their size), which misses our bar of 0.2 eV, DD-PBE0's by 49%, HISS's by 41% and r²SCAN's by 27%. HSE06's changes between metals were off by 17% of the measured changes, within our bar of 50%. In crystalline β-Ga₂O₃ a spin resonance is put down to a hole that traps itself on one O, though that is disputed. r²SCAN's search found none there, which is a miss. HSE06's direct relaxation was added after that, and so doesn't count, but traps one, with its level 0.14 eV (3% of the gap) over the valence edge. HSE06's gap of amorphous InGaZnO₄ is 21% under measured ones, and DD-PBE0's and HISS's are 8 to 9% over."], "members": [{"member": "cell 1, site 99", "note": "Its defect led to a lower form of the cell.", "HSE06, relaxed": -0.76}, {"member": "cell 2, site 95", "HSE06, relaxed": -1.14}, {"member": "cell 3, site 91", "note": "Its charges' forms lie 3.6 Å apart.", "HSE06, relaxed": -1.5}, {"member": "cell 4, site 81", "r²SCAN": -1.0, "HSE06": -0.59, "DD-PBE0": -0.9, "HISS": -0.71, "HSE06, relaxed": -0.73}, {"member": "cell 5, site 140", "r²SCAN": -1.36, "HSE06": -1.34, "DD-PBE0": -1.68, "HISS": -1.72, "HSE06, relaxed": -1.37}, {"member": "cell 6, site 128", "HSE06, relaxed": -1.09}, {"member": "cell 7, site 151", "note": "Its charges' forms lie 3.3 Å apart.", "HSE06, relaxed": -1.21}], "agreement": {"margin": 0.05, "all methods": {"on_each_member's_sign": {"agree": 2, "disagree": 0}, "on_each_pair's_order": {"agree": 1, "disagree": 0}}, "r²SCAN against HSE06, relaxed": {"on_each_member's_sign": {"agree": 2, "disagree": 0}, "on_each_pair's_order": {"agree": 1, "disagree": 0}, "mean_difference": -0.13, "mean_absolute_difference_as_percent_of_the_mean_size": 13.3, "mean_absolute_difference_in_changes_between_members_as_percent_of_their_mean_size": 43.8}, "HSE06 against HSE06, relaxed": {"on_each_member's_sign": {"agree": 2, "disagree": 0}, "on_each_pair's_order": {"agree": 1, "disagree": 0}, "mean_difference": 0.085, "mean_absolute_difference_as_percent_of_the_mean_size": 8.1, "mean_absolute_difference_in_changes_between_members_as_percent_of_their_mean_size": 17.2}, "DD-PBE0 against HSE06, relaxed": {"on_each_member's_sign": {"agree": 2, "disagree": 0}, "on_each_pair's_order": {"agree": 1, "disagree": 0}, "mean_difference": -0.24, "mean_absolute_difference_as_percent_of_the_mean_size": 22.9, "mean_absolute_difference_in_changes_between_members_as_percent_of_their_mean_size": 21.9}, "HISS against HSE06, relaxed": {"on_each_member's_sign": {"agree": 2, "disagree": 0}, "on_each_pair's_order": {"agree": 1, "disagree": 0}, "mean_difference": -0.165, "mean_absolute_difference_as_percent_of_the_mean_size": 17.6, "mean_absolute_difference_in_changes_between_members_as_percent_of_their_mean_size": 57.8}}}, {"quantity": "the level (+1/0) from the conduction edge, in eV", "methods_and_checks": ["Plane-wave PAW DFT in our DFT code, in periodic amorphous cells of about 72 metal atoms that a learned potential quenched and r²SCAN relaxed. r²SCAN found the structures, and the hybrids are single points there. DD-PBE0 has 1/ε∞ of exact exchange, and HISS is a double range-separated hybrid. Each site is an O that was chosen for having the largest share of its cell's highest filled level in r²SCAN. \"HSE06, relaxed\" is no single point, but has each structure converged again in HSE06. At each charge DFT relaxed starting structures about the site. Where a first round of those gave a form of the wanted sort, with an even number of electrons, a learned potential proposed more. The lowest form of that sort was taken, which needn't be the lowest in the cell. Where hops were searched, it then settled, step by step, into any lower minimum that it reaches with its charge kept, either over less than 0.2 eV or, if that minimum is no hop away, by a way no higher than its lowest hop. The film wasn't annealed about it. No atom comes or goes, and charge 0 is the perfect film. At +2 two O are bonded, as a peroxide. The first starts lay within about 3.5 Å of the chosen O, and were followed wherever they relaxed to. At +1 one hole is trapped, within 4.2 Å of the chosen O, and may lie on other atoms. A single hole counts as trapped if two atoms have at least 0.45 of its spin in r²SCAN, by Hirshfeld's moments. r²SCAN tends to spread a hole, and to distort the film too little about it. It may find none where a hybrid would, and the hybrids' single points may bind one too weakly. That, or a missed form, would make the correlation energy U too low. So a hole was also relaxed in HSE06 directly, with the metals pushed back from one O near the defect, and the spin set there. It began from r²SCAN's lowest minimum, or from the form with no hole, and r²SCAN's starts may include its result. In \"HSE06, relaxed\", levels and comparisons between sites take the lower of the two forms, unless that hole went over 4.2 Å away. Where it's over 0.1 eV the lower, those comparisons leave out the other methods' values that involve this charge, as a film's means always do. They leave out those values in every method where HSE06's hole didn't stay at the defect, and r²SCAN's lies over 0.2 eV above one that spread or went elsewhere. A formation energy has the Fermi level at the same method's conduction edge and has Kumagai and Oba's correction for a charge's images. A level (q/q′) is the Fermi level at which those charges' lowest forms tie. Unless they say otherwise, levels are counted from the same method's conduction edge in the perfect cell, with its atoms at rest, so a positive one is in the band. The valence edge is that cell's highest filled level, and a level under it means that the holes would rather be in the band. Two charges' forms may lie at different places, and what is calculated from both then includes the energy of that move. A site that has no such form, as one that traps nothing, has no value. At 30 sites of ten such defects in three compositions, r²SCAN's search was repeated with up to twice the starts and other random shakes. Of their 55 forms, 51 kept their energy within 0.05 eV. The other four differed by 0.3 to 0.5 eV (20 to 35% of r²SCAN's mean gap), two each way, so a search can miss a lower form. In cells four times as large, relaxed again in r²SCAN at the lower cutoff and with no new search, 55 formation energies moved by 0.13 eV, and 39 levels by 0.12 (root mean squares; both about 9% of that gap). Those of charged added O, of two holes and of two trapped electrons moved by up to 0.5. One lone hole spread further there. At the same structures, 16 r²SCAN levels differed in VASP by 0.04 eV, and 47 formation energies by 0.08 (root mean squares; 3 and 6% of that gap). From each method's conduction edge, 27 two-electron levels of added O, and of N, F or Cl in an O's place, lay on average 0.60 eV higher in r²SCAN than in the RPA with G₀W₀'s edge, and 0.42 higher in HSE06 (20 and 14% of G₀W₀'s gap). DD-PBE0's and HISS's differed from the RPA's by 2 and 4% of it (root mean squares). No energy or level of this defect in an amorphous film was compared with a measurement, so those and their trends with composition are unchecked. We found no sound measured energy of a peroxide of In, Ga or Zn. In crystals, the enthalpies of making Li₂O₂, SrO₂ and BaO₂ from their metals' oxides and O₂ were compared with measured ones, at 298 K and with r²SCAN's harmonic modes. HSE06's were too high by 0.29 eV for each added O (a root mean square; 49% of their size), which misses our bar of 0.2 eV, DD-PBE0's by 49%, HISS's by 41% and r²SCAN's by 27%. HSE06's changes between metals were off by 17% of the measured changes, within our bar of 50%. In crystalline β-Ga₂O₃ a spin resonance is put down to a hole that traps itself on one O, though that is disputed. r²SCAN's search found none there, which is a miss. HSE06's direct relaxation was added after that, and so doesn't count, but traps one, with its level 0.14 eV (3% of the gap) over the valence edge. HSE06's gap of amorphous InGaZnO₄ is 21% under measured ones, and DD-PBE0's and HISS's are 8 to 9% over."], "members": [{"member": "cell 1, site 99", "note": "Its defect led to a lower form of the cell.", "HSE06, relaxed": -1.68}, {"member": "cell 2, site 95", "HSE06, relaxed": -1.72}, {"member": "cell 3, site 91", "HSE06, relaxed": -2.04}, {"member": "cell 4, site 81", "r²SCAN": -1.22, "HSE06": -1.85, "DD-PBE0": -2.23, "HISS": -2.51, "HSE06, relaxed": -1.78}, {"member": "cell 5, site 140", "r²SCAN": -1.15, "HSE06": -1.6, "DD-PBE0": -1.97, "HISS": -2.21, "HSE06, relaxed": -1.63}, {"member": "cell 6, site 128", "HSE06, relaxed": -1.58}, {"member": "cell 7, site 151", "HSE06, relaxed": -1.81}], "agreement": {"margin": 0.05, "all methods": {"on_each_member's_sign": {"agree": 2, "disagree": 0}, "on_each_pair's_order": {"agree": 1, "disagree": 0}}, "r²SCAN against HSE06, relaxed": {"on_each_member's_sign": {"agree": 2, "disagree": 0}, "on_each_pair's_order": {"agree": 1, "disagree": 0}, "mean_difference": 0.52, "mean_absolute_difference_as_percent_of_the_mean_size": 30.5, "mean_absolute_difference_in_changes_between_members_as_percent_of_their_mean_size": 53.3}, "HSE06 against HSE06, relaxed": {"on_each_member's_sign": {"agree": 2, "disagree": 0}, "on_each_pair's_order": {"agree": 1, "disagree": 0}, "mean_difference": -0.02, "mean_absolute_difference_as_percent_of_the_mean_size": 2.9, "mean_absolute_difference_in_changes_between_members_as_percent_of_their_mean_size": 66.7}, "DD-PBE0 against HSE06, relaxed": {"on_each_member's_sign": {"agree": 2, "disagree": 0}, "on_each_pair's_order": {"agree": 1, "disagree": 0}, "mean_difference": -0.395, "mean_absolute_difference_as_percent_of_the_mean_size": 23.2, "mean_absolute_difference_in_changes_between_members_as_percent_of_their_mean_size": 73.3}, "HISS against HSE06, relaxed": {"on_each_member's_sign": {"agree": 2, "disagree": 0}, "on_each_pair's_order": {"agree": 1, "disagree": 0}, "mean_difference": -0.655, "mean_absolute_difference_as_percent_of_the_mean_size": 38.4, "mean_absolute_difference_in_changes_between_members_as_percent_of_their_mean_size": 100.0}}}, {"quantity": "the level (+2/0) over the valence edge, in eV", "methods_and_checks": ["Plane-wave PAW DFT in our DFT code, in periodic amorphous cells of about 72 metal atoms that a learned potential quenched and r²SCAN relaxed. r²SCAN found the structures, and the hybrids are single points there. DD-PBE0 has 1/ε∞ of exact exchange, and HISS is a double range-separated hybrid. Each site is an O that was chosen for having the largest share of its cell's highest filled level in r²SCAN. \"HSE06, relaxed\" is no single point, but has each structure converged again in HSE06. At each charge DFT relaxed starting structures about the site. Where a first round of those gave a form of the wanted sort, with an even number of electrons, a learned potential proposed more. The lowest form of that sort was taken, which needn't be the lowest in the cell. Where hops were searched, it then settled, step by step, into any lower minimum that it reaches with its charge kept, either over less than 0.2 eV or, if that minimum is no hop away, by a way no higher than its lowest hop. The film wasn't annealed about it. No atom comes or goes, and charge 0 is the perfect film. At +2 two O are bonded, as a peroxide. The first starts lay within about 3.5 Å of the chosen O, and were followed wherever they relaxed to. At +1 one hole is trapped, within 4.2 Å of the chosen O, and may lie on other atoms. A single hole counts as trapped if two atoms have at least 0.45 of its spin in r²SCAN, by Hirshfeld's moments. r²SCAN tends to spread a hole, and to distort the film too little about it. It may find none where a hybrid would, and the hybrids' single points may bind one too weakly. That, or a missed form, would make the correlation energy U too low. So a hole was also relaxed in HSE06 directly, with the metals pushed back from one O near the defect, and the spin set there. It began from r²SCAN's lowest minimum, or from the form with no hole, and r²SCAN's starts may include its result. In \"HSE06, relaxed\", levels and comparisons between sites take the lower of the two forms, unless that hole went over 4.2 Å away. Where it's over 0.1 eV the lower, those comparisons leave out the other methods' values that involve this charge, as a film's means always do. They leave out those values in every method where HSE06's hole didn't stay at the defect, and r²SCAN's lies over 0.2 eV above one that spread or went elsewhere. A formation energy has the Fermi level at the same method's conduction edge and has Kumagai and Oba's correction for a charge's images. A level (q/q′) is the Fermi level at which those charges' lowest forms tie. Unless they say otherwise, levels are counted from the same method's conduction edge in the perfect cell, with its atoms at rest, so a positive one is in the band. The valence edge is that cell's highest filled level, and a level under it means that the holes would rather be in the band. Two charges' forms may lie at different places, and what is calculated from both then includes the energy of that move. A site that has no such form, as one that traps nothing, has no value. At 30 sites of ten such defects in three compositions, r²SCAN's search was repeated with up to twice the starts and other random shakes. Of their 55 forms, 51 kept their energy within 0.05 eV. The other four differed by 0.3 to 0.5 eV (20 to 35% of r²SCAN's mean gap), two each way, so a search can miss a lower form. In cells four times as large, relaxed again in r²SCAN at the lower cutoff and with no new search, 55 formation energies moved by 0.13 eV, and 39 levels by 0.12 (root mean squares; both about 9% of that gap). Those of charged added O, of two holes and of two trapped electrons moved by up to 0.5. One lone hole spread further there. At the same structures, 16 r²SCAN levels differed in VASP by 0.04 eV, and 47 formation energies by 0.08 (root mean squares; 3 and 6% of that gap). From each method's conduction edge, 27 two-electron levels of added O, and of N, F or Cl in an O's place, lay on average 0.60 eV higher in r²SCAN than in the RPA with G₀W₀'s edge, and 0.42 higher in HSE06 (20 and 14% of G₀W₀'s gap). DD-PBE0's and HISS's differed from the RPA's by 2 and 4% of it (root mean squares). No energy or level of this defect in an amorphous film was compared with a measurement, so those and their trends with composition are unchecked. We found no sound measured energy of a peroxide of In, Ga or Zn. In crystals, the enthalpies of making Li₂O₂, SrO₂ and BaO₂ from their metals' oxides and O₂ were compared with measured ones, at 298 K and with r²SCAN's harmonic modes. HSE06's were too high by 0.29 eV for each added O (a root mean square; 49% of their size), which misses our bar of 0.2 eV, DD-PBE0's by 49%, HISS's by 41% and r²SCAN's by 27%. HSE06's changes between metals were off by 17% of the measured changes, within our bar of 50%. In crystalline β-Ga₂O₃ a spin resonance is put down to a hole that traps itself on one O, though that is disputed. r²SCAN's search found none there, which is a miss. HSE06's direct relaxation was added after that, and so doesn't count, but traps one, with its level 0.14 eV (3% of the gap) over the valence edge. HSE06's gap of amorphous InGaZnO₄ is 21% under measured ones, and DD-PBE0's and HISS's are 8 to 9% over."], "members": [{"member": "cell 1, site 99", "note": "Its defect led to a lower form of the cell.", "r²SCAN": -0.07, "HSE06": 0.94, "DD-PBE0": 1.38, "HISS": 1.4, "HSE06, relaxed": 0.95}, {"member": "cell 2, site 95", "r²SCAN": -0.11, "HSE06": 0.83, "DD-PBE0": 1.26, "HISS": 1.23, "HSE06, relaxed": 0.86}, {"member": "cell 3, site 91", "r²SCAN": -0.42, "HSE06": 0.53, "DD-PBE0": 0.97, "HISS": 0.96, "HSE06, relaxed": 0.56}, {"member": "cell 4, site 81", "r²SCAN": 0.02, "HSE06": 1.01, "DD-PBE0": 1.45, "HISS": 1.54, "HSE06, relaxed": 1.03}, {"member": "cell 5, site 140", "r²SCAN": -0.06, "HSE06": 0.79, "DD-PBE0": 1.22, "HISS": 1.23, "HSE06, relaxed": 0.81}, {"member": "cell 6, site 128", "r²SCAN": -0.14, "HSE06": 0.79, "DD-PBE0": 1.22, "HISS": 1.18, "HSE06, relaxed": 0.84}, {"member": "cell 7, site 151", "r²SCAN": -0.19, "HSE06": 0.75, "DD-PBE0": 1.2, "HISS": 1.3, "HSE06, relaxed": 0.78}], "agreement": {"margin": 0.05, "all methods": {"on_each_member's_sign": {"agree": 0, "disagree": 6, "too_close_to_tell": 1}, "on_each_pair's_order": {"agree": 13, "disagree": 3, "too_close_to_tell": 5}}, "HSE06 against r²SCAN": {"on_each_member's_sign": {"agree": 0, "disagree": 6, "too_close_to_tell": 1}, "on_each_pair's_order": {"agree": 14, "disagree": 0, "too_close_to_tell": 7}, "mean_difference": 0.944, "mean_absolute_difference_as_percent_of_the_mean_size": 654.5, "mean_absolute_difference_in_changes_between_members_as_percent_of_their_mean_size": 37.0}, "DD-PBE0 against r²SCAN": {"on_each_member's_sign": {"agree": 0, "disagree": 6, "too_close_to_tell": 1}, "on_each_pair's_order": {"agree": 14, "disagree": 0, "too_close_to_tell": 7}, "mean_difference": 1.38, "mean_absolute_difference_as_percent_of_the_mean_size": 957.4, "mean_absolute_difference_in_changes_between_members_as_percent_of_their_mean_size": 40.6}, "HISS against r²SCAN": {"on_each_member's_sign": {"agree": 0, "disagree": 6, "too_close_to_tell": 1}, "on_each_pair's_order": {"agree": 13, "disagree": 2, "too_close_to_tell": 6}, "mean_difference": 1.4, "mean_absolute_difference_as_percent_of_the_mean_size": 971.3, "mean_absolute_difference_in_changes_between_members_as_percent_of_their_mean_size": 70.3}, "HSE06, relaxed against r²SCAN": {"on_each_member's_sign": {"agree": 0, "disagree": 6, "too_close_to_tell": 1}, "on_each_pair's_order": {"agree": 14, "disagree": 0, "too_close_to_tell": 7}, "mean_difference": 0.971, "mean_absolute_difference_as_percent_of_the_mean_size": 673.3, "mean_absolute_difference_in_changes_between_members_as_percent_of_their_mean_size": 32.7}}}, {"quantity": "the level (+2/+1) over the valence edge, in eV", "methods_and_checks": ["Plane-wave PAW DFT in our DFT code, in periodic amorphous cells of about 72 metal atoms that a learned potential quenched and r²SCAN relaxed. r²SCAN found the structures, and the hybrids are single points there. DD-PBE0 has 1/ε∞ of exact exchange, and HISS is a double range-separated hybrid. Each site is an O that was chosen for having the largest share of its cell's highest filled level in r²SCAN. \"HSE06, relaxed\" is no single point, but has each structure converged again in HSE06. At each charge DFT relaxed starting structures about the site. Where a first round of those gave a form of the wanted sort, with an even number of electrons, a learned potential proposed more. The lowest form of that sort was taken, which needn't be the lowest in the cell. Where hops were searched, it then settled, step by step, into any lower minimum that it reaches with its charge kept, either over less than 0.2 eV or, if that minimum is no hop away, by a way no higher than its lowest hop. The film wasn't annealed about it. No atom comes or goes, and charge 0 is the perfect film. At +2 two O are bonded, as a peroxide. The first starts lay within about 3.5 Å of the chosen O, and were followed wherever they relaxed to. At +1 one hole is trapped, within 4.2 Å of the chosen O, and may lie on other atoms. A single hole counts as trapped if two atoms have at least 0.45 of its spin in r²SCAN, by Hirshfeld's moments. r²SCAN tends to spread a hole, and to distort the film too little about it. It may find none where a hybrid would, and the hybrids' single points may bind one too weakly. That, or a missed form, would make the correlation energy U too low. So a hole was also relaxed in HSE06 directly, with the metals pushed back from one O near the defect, and the spin set there. It began from r²SCAN's lowest minimum, or from the form with no hole, and r²SCAN's starts may include its result. In \"HSE06, relaxed\", levels and comparisons between sites take the lower of the two forms, unless that hole went over 4.2 Å away. Where it's over 0.1 eV the lower, those comparisons leave out the other methods' values that involve this charge, as a film's means always do. They leave out those values in every method where HSE06's hole didn't stay at the defect, and r²SCAN's lies over 0.2 eV above one that spread or went elsewhere. A formation energy has the Fermi level at the same method's conduction edge and has Kumagai and Oba's correction for a charge's images. A level (q/q′) is the Fermi level at which those charges' lowest forms tie. Unless they say otherwise, levels are counted from the same method's conduction edge in the perfect cell, with its atoms at rest, so a positive one is in the band. The valence edge is that cell's highest filled level, and a level under it means that the holes would rather be in the band. Two charges' forms may lie at different places, and what is calculated from both then includes the energy of that move. A site that has no such form, as one that traps nothing, has no value. At 30 sites of ten such defects in three compositions, r²SCAN's search was repeated with up to twice the starts and other random shakes. Of their 55 forms, 51 kept their energy within 0.05 eV. The other four differed by 0.3 to 0.5 eV (20 to 35% of r²SCAN's mean gap), two each way, so a search can miss a lower form. In cells four times as large, relaxed again in r²SCAN at the lower cutoff and with no new search, 55 formation energies moved by 0.13 eV, and 39 levels by 0.12 (root mean squares; both about 9% of that gap). Those of charged added O, of two holes and of two trapped electrons moved by up to 0.5. One lone hole spread further there. At the same structures, 16 r²SCAN levels differed in VASP by 0.04 eV, and 47 formation energies by 0.08 (root mean squares; 3 and 6% of that gap). From each method's conduction edge, 27 two-electron levels of added O, and of N, F or Cl in an O's place, lay on average 0.60 eV higher in r²SCAN than in the RPA with G₀W₀'s edge, and 0.42 higher in HSE06 (20 and 14% of G₀W₀'s gap). DD-PBE0's and HISS's differed from the RPA's by 2 and 4% of it (root mean squares). No energy or level of this defect in an amorphous film was compared with a measurement, so those and their trends with composition are unchecked. We found no sound measured energy of a peroxide of In, Ga or Zn. In crystals, the enthalpies of making Li₂O₂, SrO₂ and BaO₂ from their metals' oxides and O₂ were compared with measured ones, at 298 K and with r²SCAN's harmonic modes. HSE06's were too high by 0.29 eV for each added O (a root mean square; 49% of their size), which misses our bar of 0.2 eV, DD-PBE0's by 49%, HISS's by 41% and r²SCAN's by 27%. HSE06's changes between metals were off by 17% of the measured changes, within our bar of 50%. In crystalline β-Ga₂O₃ a spin resonance is put down to a hole that traps itself on one O, though that is disputed. r²SCAN's search found none there, which is a miss. HSE06's direct relaxation was added after that, and so doesn't count, but traps one, with its level 0.14 eV (3% of the gap) over the valence edge. HSE06's gap of amorphous InGaZnO₄ is 21% under measured ones, and DD-PBE0's and HISS's are 8 to 9% over."], "members": [{"member": "cell 1, site 99", "note": "Its defect led to a lower form of the cell.", "HSE06, relaxed": 1.41}, {"member": "cell 2, site 95", "HSE06, relaxed": 1.15}, {"member": "cell 3, site 91", "note": "Its charges' forms lie 3.6 Å apart.", "HSE06, relaxed": 0.83}, {"member": "cell 4, site 81", "r²SCAN": 0.13, "HSE06": 1.64, "DD-PBE0": 2.11, "HISS": 2.43, "HSE06, relaxed": 1.56}, {"member": "cell 5, site 140", "r²SCAN": -0.16, "HSE06": 0.92, "DD-PBE0": 1.37, "HISS": 1.48, "HSE06, relaxed": 0.94}, {"member": "cell 6, site 128", "HSE06, relaxed": 1.08}, {"member": "cell 7, site 151", "note": "Its charges' forms lie 3.3 Å apart.", "HSE06, relaxed": 1.08}], "agreement": {"margin": 0.05, "all methods": {"on_each_member's_sign": {"agree": 1, "disagree": 1}, "on_each_pair's_order": {"agree": 1, "disagree": 0}}, "r²SCAN against HSE06, relaxed": {"on_each_member's_sign": {"agree": 1, "disagree": 1}, "on_each_pair's_order": {"agree": 1, "disagree": 0}, "mean_difference": -1.27, "mean_absolute_difference_as_percent_of_the_mean_size": 101.2, "mean_absolute_difference_in_changes_between_members_as_percent_of_their_mean_size": 53.2}, "HSE06 against HSE06, relaxed": {"on_each_member's_sign": {"agree": 2, "disagree": 0}, "on_each_pair's_order": {"agree": 1, "disagree": 0}, "mean_difference": 0.03, "mean_absolute_difference_as_percent_of_the_mean_size": 4.0, "mean_absolute_difference_in_changes_between_members_as_percent_of_their_mean_size": 16.1}, "DD-PBE0 against HSE06, relaxed": {"on_each_member's_sign": {"agree": 2, "disagree": 0}, "on_each_pair's_order": {"agree": 1, "disagree": 0}, "mean_difference": 0.49, "mean_absolute_difference_as_percent_of_the_mean_size": 39.2, "mean_absolute_difference_in_changes_between_members_as_percent_of_their_mean_size": 19.4}, "HISS against HSE06, relaxed": {"on_each_member's_sign": {"agree": 2, "disagree": 0}, "on_each_pair's_order": {"agree": 1, "disagree": 0}, "mean_difference": 0.705, "mean_absolute_difference_as_percent_of_the_mean_size": 56.4, "mean_absolute_difference_in_changes_between_members_as_percent_of_their_mean_size": 53.2}}}, {"quantity": "the level (+1/0) over the valence edge, in eV", "methods_and_checks": ["Plane-wave PAW DFT in our DFT code, in periodic amorphous cells of about 72 metal atoms that a learned potential quenched and r²SCAN relaxed. r²SCAN found the structures, and the hybrids are single points there. DD-PBE0 has 1/ε∞ of exact exchange, and HISS is a double range-separated hybrid. Each site is an O that was chosen for having the largest share of its cell's highest filled level in r²SCAN. \"HSE06, relaxed\" is no single point, but has each structure converged again in HSE06. At each charge DFT relaxed starting structures about the site. Where a first round of those gave a form of the wanted sort, with an even number of electrons, a learned potential proposed more. The lowest form of that sort was taken, which needn't be the lowest in the cell. Where hops were searched, it then settled, step by step, into any lower minimum that it reaches with its charge kept, either over less than 0.2 eV or, if that minimum is no hop away, by a way no higher than its lowest hop. The film wasn't annealed about it. No atom comes or goes, and charge 0 is the perfect film. At +2 two O are bonded, as a peroxide. The first starts lay within about 3.5 Å of the chosen O, and were followed wherever they relaxed to. At +1 one hole is trapped, within 4.2 Å of the chosen O, and may lie on other atoms. A single hole counts as trapped if two atoms have at least 0.45 of its spin in r²SCAN, by Hirshfeld's moments. r²SCAN tends to spread a hole, and to distort the film too little about it. It may find none where a hybrid would, and the hybrids' single points may bind one too weakly. That, or a missed form, would make the correlation energy U too low. So a hole was also relaxed in HSE06 directly, with the metals pushed back from one O near the defect, and the spin set there. It began from r²SCAN's lowest minimum, or from the form with no hole, and r²SCAN's starts may include its result. In \"HSE06, relaxed\", levels and comparisons between sites take the lower of the two forms, unless that hole went over 4.2 Å away. Where it's over 0.1 eV the lower, those comparisons leave out the other methods' values that involve this charge, as a film's means always do. They leave out those values in every method where HSE06's hole didn't stay at the defect, and r²SCAN's lies over 0.2 eV above one that spread or went elsewhere. A formation energy has the Fermi level at the same method's conduction edge and has Kumagai and Oba's correction for a charge's images. A level (q/q′) is the Fermi level at which those charges' lowest forms tie. Unless they say otherwise, levels are counted from the same method's conduction edge in the perfect cell, with its atoms at rest, so a positive one is in the band. The valence edge is that cell's highest filled level, and a level under it means that the holes would rather be in the band. Two charges' forms may lie at different places, and what is calculated from both then includes the energy of that move. A site that has no such form, as one that traps nothing, has no value. At 30 sites of ten such defects in three compositions, r²SCAN's search was repeated with up to twice the starts and other random shakes. Of their 55 forms, 51 kept their energy within 0.05 eV. The other four differed by 0.3 to 0.5 eV (20 to 35% of r²SCAN's mean gap), two each way, so a search can miss a lower form. In cells four times as large, relaxed again in r²SCAN at the lower cutoff and with no new search, 55 formation energies moved by 0.13 eV, and 39 levels by 0.12 (root mean squares; both about 9% of that gap). Those of charged added O, of two holes and of two trapped electrons moved by up to 0.5. One lone hole spread further there. At the same structures, 16 r²SCAN levels differed in VASP by 0.04 eV, and 47 formation energies by 0.08 (root mean squares; 3 and 6% of that gap). From each method's conduction edge, 27 two-electron levels of added O, and of N, F or Cl in an O's place, lay on average 0.60 eV higher in r²SCAN than in the RPA with G₀W₀'s edge, and 0.42 higher in HSE06 (20 and 14% of G₀W₀'s gap). DD-PBE0's and HISS's differed from the RPA's by 2 and 4% of it (root mean squares). No energy or level of this defect in an amorphous film was compared with a measurement, so those and their trends with composition are unchecked. We found no sound measured energy of a peroxide of In, Ga or Zn. In crystals, the enthalpies of making Li₂O₂, SrO₂ and BaO₂ from their metals' oxides and O₂ were compared with measured ones, at 298 K and with r²SCAN's harmonic modes. HSE06's were too high by 0.29 eV for each added O (a root mean square; 49% of their size), which misses our bar of 0.2 eV, DD-PBE0's by 49%, HISS's by 41% and r²SCAN's by 27%. HSE06's changes between metals were off by 17% of the measured changes, within our bar of 50%. In crystalline β-Ga₂O₃ a spin resonance is put down to a hole that traps itself on one O, though that is disputed. r²SCAN's search found none there, which is a miss. HSE06's direct relaxation was added after that, and so doesn't count, but traps one, with its level 0.14 eV (3% of the gap) over the valence edge. HSE06's gap of amorphous InGaZnO₄ is 21% under measured ones, and DD-PBE0's and HISS's are 8 to 9% over."], "members": [{"member": "cell 1, site 99", "note": "Its defect led to a lower form of the cell.", "HSE06, relaxed": 0.49}, {"member": "cell 2, site 95", "HSE06, relaxed": 0.57}, {"member": "cell 3, site 91", "HSE06, relaxed": 0.29}, {"member": "cell 4, site 81", "r²SCAN": -0.09, "HSE06": 0.38, "DD-PBE0": 0.79, "HISS": 0.64, "HSE06, relaxed": 0.51}, {"member": "cell 5, site 140", "r²SCAN": 0.04, "HSE06": 0.65, "DD-PBE0": 1.08, "HISS": 0.98, "HSE06, relaxed": 0.69}, {"member": "cell 6, site 128", "HSE06, relaxed": 0.59}, {"member": "cell 7, site 151", "HSE06, relaxed": 0.48}], "agreement": {"margin": 0.05, "all methods": {"on_each_member's_sign": {"agree": 0, "disagree": 1, "too_close_to_tell": 1}, "on_each_pair's_order": {"agree": 1, "disagree": 0}}, "r²SCAN against HSE06, relaxed": {"on_each_member's_sign": {"agree": 0, "disagree": 1, "too_close_to_tell": 1}, "on_each_pair's_order": {"agree": 1, "disagree": 0}, "mean_difference": -0.625, "mean_absolute_difference_as_percent_of_the_mean_size": 104.2, "mean_absolute_difference_in_changes_between_members_as_percent_of_their_mean_size": 27.8}, "HSE06 against HSE06, relaxed": {"on_each_member's_sign": {"agree": 2, "disagree": 0}, "on_each_pair's_order": {"agree": 1, "disagree": 0}, "mean_difference": -0.085, "mean_absolute_difference_as_percent_of_the_mean_size": 14.2, "mean_absolute_difference_in_changes_between_members_as_percent_of_their_mean_size": 50.0}, "DD-PBE0 against HSE06, relaxed": {"on_each_member's_sign": {"agree": 2, "disagree": 0}, "on_each_pair's_order": {"agree": 1, "disagree": 0}, "mean_difference": 0.335, "mean_absolute_difference_as_percent_of_the_mean_size": 55.8, "mean_absolute_difference_in_changes_between_members_as_percent_of_their_mean_size": 61.1}, "HISS against HSE06, relaxed": {"on_each_member's_sign": {"agree": 2, "disagree": 0}, "on_each_pair's_order": {"agree": 1, "disagree": 0}, "mean_difference": 0.21, "mean_absolute_difference_as_percent_of_the_mean_size": 35.0, "mean_absolute_difference_in_changes_between_members_as_percent_of_their_mean_size": 88.9}}}, {"quantity": "the correlation energy U, which is the second electron's level less the first's, in eV", "methods_and_checks": ["Plane-wave PAW DFT in our DFT code, in periodic amorphous cells of about 72 metal atoms that a learned potential quenched and r²SCAN relaxed. r²SCAN found the structures, and the hybrids are single points there. DD-PBE0 has 1/ε∞ of exact exchange, and HISS is a double range-separated hybrid. Each site is an O that was chosen for having the largest share of its cell's highest filled level in r²SCAN. \"HSE06, relaxed\" is no single point, but has each structure converged again in HSE06. At each charge DFT relaxed starting structures about the site. Where a first round of those gave a form of the wanted sort, with an even number of electrons, a learned potential proposed more. The lowest form of that sort was taken, which needn't be the lowest in the cell. Where hops were searched, it then settled, step by step, into any lower minimum that it reaches with its charge kept, either over less than 0.2 eV or, if that minimum is no hop away, by a way no higher than its lowest hop. The film wasn't annealed about it. No atom comes or goes, and charge 0 is the perfect film. At +2 two O are bonded, as a peroxide. The first starts lay within about 3.5 Å of the chosen O, and were followed wherever they relaxed to. At +1 one hole is trapped, within 4.2 Å of the chosen O, and may lie on other atoms. A single hole counts as trapped if two atoms have at least 0.45 of its spin in r²SCAN, by Hirshfeld's moments. r²SCAN tends to spread a hole, and to distort the film too little about it. It may find none where a hybrid would, and the hybrids' single points may bind one too weakly. That, or a missed form, would make the correlation energy U too low. So a hole was also relaxed in HSE06 directly, with the metals pushed back from one O near the defect, and the spin set there. It began from r²SCAN's lowest minimum, or from the form with no hole, and r²SCAN's starts may include its result. In \"HSE06, relaxed\", levels and comparisons between sites take the lower of the two forms, unless that hole went over 4.2 Å away. Where it's over 0.1 eV the lower, those comparisons leave out the other methods' values that involve this charge, as a film's means always do. They leave out those values in every method where HSE06's hole didn't stay at the defect, and r²SCAN's lies over 0.2 eV above one that spread or went elsewhere. A formation energy has the Fermi level at the same method's conduction edge and has Kumagai and Oba's correction for a charge's images. A level (q/q′) is the Fermi level at which those charges' lowest forms tie. Unless they say otherwise, levels are counted from the same method's conduction edge in the perfect cell, with its atoms at rest, so a positive one is in the band. The valence edge is that cell's highest filled level, and a level under it means that the holes would rather be in the band. Two charges' forms may lie at different places, and what is calculated from both then includes the energy of that move. A site that has no such form, as one that traps nothing, has no value. At 30 sites of ten such defects in three compositions, r²SCAN's search was repeated with up to twice the starts and other random shakes. Of their 55 forms, 51 kept their energy within 0.05 eV. The other four differed by 0.3 to 0.5 eV (20 to 35% of r²SCAN's mean gap), two each way, so a search can miss a lower form. In cells four times as large, relaxed again in r²SCAN at the lower cutoff and with no new search, 55 formation energies moved by 0.13 eV, and 39 levels by 0.12 (root mean squares; both about 9% of that gap). Those of charged added O, of two holes and of two trapped electrons moved by up to 0.5. One lone hole spread further there. At the same structures, 16 r²SCAN levels differed in VASP by 0.04 eV, and 47 formation energies by 0.08 (root mean squares; 3 and 6% of that gap). From each method's conduction edge, 27 two-electron levels of added O, and of N, F or Cl in an O's place, lay on average 0.60 eV higher in r²SCAN than in the RPA with G₀W₀'s edge, and 0.42 higher in HSE06 (20 and 14% of G₀W₀'s gap). DD-PBE0's and HISS's differed from the RPA's by 2 and 4% of it (root mean squares). No energy or level of this defect in an amorphous film was compared with a measurement, so those and their trends with composition are unchecked. We found no sound measured energy of a peroxide of In, Ga or Zn. In crystals, the enthalpies of making Li₂O₂, SrO₂ and BaO₂ from their metals' oxides and O₂ were compared with measured ones, at 298 K and with r²SCAN's harmonic modes. HSE06's were too high by 0.29 eV for each added O (a root mean square; 49% of their size), which misses our bar of 0.2 eV, DD-PBE0's by 49%, HISS's by 41% and r²SCAN's by 27%. HSE06's changes between metals were off by 17% of the measured changes, within our bar of 50%. In crystalline β-Ga₂O₃ a spin resonance is put down to a hole that traps itself on one O, though that is disputed. r²SCAN's search found none there, which is a miss. HSE06's direct relaxation was added after that, and so doesn't count, but traps one, with its level 0.14 eV (3% of the gap) over the valence edge. HSE06's gap of amorphous InGaZnO₄ is 21% under measured ones, and DD-PBE0's and HISS's are 8 to 9% over."], "members": [{"member": "cell 1, site 99", "note": "Its defect led to a lower form of the cell.", "HSE06, relaxed": -0.92}, {"member": "cell 2, site 95", "HSE06, relaxed": -0.58}, {"member": "cell 3, site 91", "note": "Its charges' forms lie 3.6 Å apart.", "HSE06, relaxed": -0.54}, {"member": "cell 4, site 81", "r²SCAN": -0.22, "HSE06": -1.26, "DD-PBE0": -1.33, "HISS": -1.79, "HSE06, relaxed": -1.05}, {"member": "cell 5, site 140", "r²SCAN": 0.21, "HSE06": -0.26, "DD-PBE0": -0.29, "HISS": -0.49, "HSE06, relaxed": -0.25}, {"member": "cell 6, site 128", "HSE06, relaxed": -0.49}, {"member": "cell 7, site 151", "note": "Its charges' forms lie 3.3 Å apart.", "HSE06, relaxed": -0.6}], "agreement": {"margin": 0.05, "all methods": {"on_each_member's_sign": {"agree": 1, "disagree": 1}, "on_each_pair's_order": {"agree": 1, "disagree": 0}}, "r²SCAN against HSE06, relaxed": {"on_each_member's_sign": {"agree": 1, "disagree": 1}, "on_each_pair's_order": {"agree": 1, "disagree": 0}, "mean_difference": 0.645, "mean_absolute_difference_as_percent_of_the_mean_size": 99.2, "mean_absolute_difference_in_changes_between_members_as_percent_of_their_mean_size": 46.3}, "HSE06 against HSE06, relaxed": {"on_each_member's_sign": {"agree": 2, "disagree": 0}, "on_each_pair's_order": {"agree": 1, "disagree": 0}, "mean_difference": -0.11, "mean_absolute_difference_as_percent_of_the_mean_size": 16.9, "mean_absolute_difference_in_changes_between_members_as_percent_of_their_mean_size": 25.0}, "DD-PBE0 against HSE06, relaxed": {"on_each_member's_sign": {"agree": 2, "disagree": 0}, "on_each_pair's_order": {"agree": 1, "disagree": 0}, "mean_difference": -0.16, "mean_absolute_difference_as_percent_of_the_mean_size": 24.6, "mean_absolute_difference_in_changes_between_members_as_percent_of_their_mean_size": 30.0}, "HISS against HSE06, relaxed": {"on_each_member's_sign": {"agree": 2, "disagree": 0}, "on_each_pair's_order": {"agree": 1, "disagree": 0}, "mean_difference": -0.49, "mean_absolute_difference_as_percent_of_the_mean_size": 75.4, "mean_absolute_difference_in_changes_between_members_as_percent_of_their_mean_size": 62.5}}}, {"quantity": "the formation energy at charge +2, in eV", "methods_and_checks": ["Plane-wave PAW DFT in our DFT code, in periodic amorphous cells of about 72 metal atoms that a learned potential quenched and r²SCAN relaxed. r²SCAN found the structures, and the hybrids are single points there. DD-PBE0 has 1/ε∞ of exact exchange, and HISS is a double range-separated hybrid. Each site is an O that was chosen for having the largest share of its cell's highest filled level in r²SCAN. \"HSE06, relaxed\" is no single point, but has each structure converged again in HSE06. At each charge DFT relaxed starting structures about the site. Where a first round of those gave a form of the wanted sort, with an even number of electrons, a learned potential proposed more. The lowest form of that sort was taken, which needn't be the lowest in the cell. Where hops were searched, it then settled, step by step, into any lower minimum that it reaches with its charge kept, either over less than 0.2 eV or, if that minimum is no hop away, by a way no higher than its lowest hop. The film wasn't annealed about it. No atom comes or goes, and charge 0 is the perfect film. At +2 two O are bonded, as a peroxide. The first starts lay within about 3.5 Å of the chosen O, and were followed wherever they relaxed to. At +1 one hole is trapped, within 4.2 Å of the chosen O, and may lie on other atoms. A single hole counts as trapped if two atoms have at least 0.45 of its spin in r²SCAN, by Hirshfeld's moments. r²SCAN tends to spread a hole, and to distort the film too little about it. It may find none where a hybrid would, and the hybrids' single points may bind one too weakly. That, or a missed form, would make the correlation energy U too low. So a hole was also relaxed in HSE06 directly, with the metals pushed back from one O near the defect, and the spin set there. It began from r²SCAN's lowest minimum, or from the form with no hole, and r²SCAN's starts may include its result. In \"HSE06, relaxed\", levels and comparisons between sites take the lower of the two forms, unless that hole went over 4.2 Å away. Where it's over 0.1 eV the lower, those comparisons leave out the other methods' values that involve this charge, as a film's means always do. They leave out those values in every method where HSE06's hole didn't stay at the defect, and r²SCAN's lies over 0.2 eV above one that spread or went elsewhere. A formation energy has the Fermi level at the same method's conduction edge and has Kumagai and Oba's correction for a charge's images. A level (q/q′) is the Fermi level at which those charges' lowest forms tie. Unless they say otherwise, levels are counted from the same method's conduction edge in the perfect cell, with its atoms at rest, so a positive one is in the band. The valence edge is that cell's highest filled level, and a level under it means that the holes would rather be in the band. Two charges' forms may lie at different places, and what is calculated from both then includes the energy of that move. A site that has no such form, as one that traps nothing, has no value. At 30 sites of ten such defects in three compositions, r²SCAN's search was repeated with up to twice the starts and other random shakes. Of their 55 forms, 51 kept their energy within 0.05 eV. The other four differed by 0.3 to 0.5 eV (20 to 35% of r²SCAN's mean gap), two each way, so a search can miss a lower form. In cells four times as large, relaxed again in r²SCAN at the lower cutoff and with no new search, 55 formation energies moved by 0.13 eV, and 39 levels by 0.12 (root mean squares; both about 9% of that gap). Those of charged added O, of two holes and of two trapped electrons moved by up to 0.5. One lone hole spread further there. At the same structures, 16 r²SCAN levels differed in VASP by 0.04 eV, and 47 formation energies by 0.08 (root mean squares; 3 and 6% of that gap). From each method's conduction edge, 27 two-electron levels of added O, and of N, F or Cl in an O's place, lay on average 0.60 eV higher in r²SCAN than in the RPA with G₀W₀'s edge, and 0.42 higher in HSE06 (20 and 14% of G₀W₀'s gap). DD-PBE0's and HISS's differed from the RPA's by 2 and 4% of it (root mean squares). No energy or level of this defect in an amorphous film was compared with a measurement, so those and their trends with composition are unchecked. We found no sound measured energy of a peroxide of In, Ga or Zn. In crystals, the enthalpies of making Li₂O₂, SrO₂ and BaO₂ from their metals' oxides and O₂ were compared with measured ones, at 298 K and with r²SCAN's harmonic modes. HSE06's were too high by 0.29 eV for each added O (a root mean square; 49% of their size), which misses our bar of 0.2 eV, DD-PBE0's by 49%, HISS's by 41% and r²SCAN's by 27%. HSE06's changes between metals were off by 17% of the measured changes, within our bar of 50%. In crystalline β-Ga₂O₃ a spin resonance is put down to a hole that traps itself on one O, though that is disputed. r²SCAN's search found none there, which is a miss. HSE06's direct relaxation was added after that, and so doesn't count, but traps one, with its level 0.14 eV (3% of the gap) over the valence edge. HSE06's gap of amorphous InGaZnO₄ is 21% under measured ones, and DD-PBE0's and HISS's are 8 to 9% over."], "members": [{"member": "cell 1, site 99", "note": "Its defect led to a lower form of the cell.", "r²SCAN": 2.22, "HSE06": 2.42, "DD-PBE0": 3.11, "HISS": 3.37, "HSE06, relaxed": 2.44}, {"member": "cell 2, site 95", "r²SCAN": 2.5, "HSE06": 2.83, "DD-PBE0": 3.53, "HISS": 3.83, "HSE06, relaxed": 2.87}, {"member": "cell 3, site 91", "r²SCAN": 3.04, "HSE06": 3.47, "DD-PBE0": 4.17, "HISS": 4.4, "HSE06, relaxed": 3.53}, {"member": "cell 4, site 81", "r²SCAN": 2.22, "HSE06": 2.44, "DD-PBE0": 3.13, "HISS": 3.22, "HSE06, relaxed": 2.52}, {"member": "cell 5, site 140", "r²SCAN": 2.5, "HSE06": 2.94, "DD-PBE0": 3.65, "HISS": 3.93, "HSE06, relaxed": 3.0}, {"member": "cell 6, site 128", "r²SCAN": 2.29, "HSE06": 2.64, "DD-PBE0": 3.34, "HISS": 3.63, "HSE06, relaxed": 2.68}, {"member": "cell 7, site 151", "r²SCAN": 2.6, "HSE06": 2.98, "DD-PBE0": 3.66, "HISS": 3.71, "HSE06, relaxed": 3.01}], "agreement": {"margin": 0.05, "all methods": {"on_each_member's_sign": {"agree": 7, "disagree": 0}, "on_each_pair's_order": {"agree": 17, "disagree": 3, "too_close_to_tell": 1}}, "HSE06 against r²SCAN": {"on_each_member's_sign": {"agree": 7, "disagree": 0}, "on_each_pair's_order": {"agree": 18, "disagree": 0, "too_close_to_tell": 3}, "mean_difference": 0.336, "mean_absolute_difference_as_percent_of_the_mean_size": 13.5, "mean_absolute_difference_in_changes_between_members_as_percent_of_their_mean_size": 34.7}, "DD-PBE0 against r²SCAN": {"on_each_member's_sign": {"agree": 7, "disagree": 0}, "on_each_pair's_order": {"agree": 18, "disagree": 0, "too_close_to_tell": 3}, "mean_difference": 1.03, "mean_absolute_difference_as_percent_of_the_mean_size": 41.6, "mean_absolute_difference_in_changes_between_members_as_percent_of_their_mean_size": 36.4}, "HISS against r²SCAN": {"on_each_member's_sign": {"agree": 7, "disagree": 0}, "on_each_pair's_order": {"agree": 17, "disagree": 2, "too_close_to_tell": 2}, "mean_difference": 1.25, "mean_absolute_difference_as_percent_of_the_mean_size": 50.2, "mean_absolute_difference_in_changes_between_members_as_percent_of_their_mean_size": 57.7}, "HSE06, relaxed against r²SCAN": {"on_each_member's_sign": {"agree": 7, "disagree": 0}, "on_each_pair's_order": {"agree": 18, "disagree": 0, "too_close_to_tell": 3}, "mean_difference": 0.383, "mean_absolute_difference_as_percent_of_the_mean_size": 15.4, "mean_absolute_difference_in_changes_between_members_as_percent_of_their_mean_size": 36.7}}}, {"quantity": "the formation energy at charge +1, in eV", "methods_and_checks": ["Plane-wave PAW DFT in our DFT code, in periodic amorphous cells of about 72 metal atoms that a learned potential quenched and r²SCAN relaxed. r²SCAN found the structures, and the hybrids are single points there. DD-PBE0 has 1/ε∞ of exact exchange, and HISS is a double range-separated hybrid. Each site is an O that was chosen for having the largest share of its cell's highest filled level in r²SCAN. \"HSE06, relaxed\" is no single point, but has each structure converged again in HSE06. At each charge DFT relaxed starting structures about the site. Where a first round of those gave a form of the wanted sort, with an even number of electrons, a learned potential proposed more. The lowest form of that sort was taken, which needn't be the lowest in the cell. Where hops were searched, it then settled, step by step, into any lower minimum that it reaches with its charge kept, either over less than 0.2 eV or, if that minimum is no hop away, by a way no higher than its lowest hop. The film wasn't annealed about it. No atom comes or goes, and charge 0 is the perfect film. At +2 two O are bonded, as a peroxide. The first starts lay within about 3.5 Å of the chosen O, and were followed wherever they relaxed to. At +1 one hole is trapped, within 4.2 Å of the chosen O, and may lie on other atoms. A single hole counts as trapped if two atoms have at least 0.45 of its spin in r²SCAN, by Hirshfeld's moments. r²SCAN tends to spread a hole, and to distort the film too little about it. It may find none where a hybrid would, and the hybrids' single points may bind one too weakly. That, or a missed form, would make the correlation energy U too low. So a hole was also relaxed in HSE06 directly, with the metals pushed back from one O near the defect, and the spin set there. It began from r²SCAN's lowest minimum, or from the form with no hole, and r²SCAN's starts may include its result. In \"HSE06, relaxed\", levels and comparisons between sites take the lower of the two forms, unless that hole went over 4.2 Å away. Where it's over 0.1 eV the lower, those comparisons leave out the other methods' values that involve this charge, as a film's means always do. They leave out those values in every method where HSE06's hole didn't stay at the defect, and r²SCAN's lies over 0.2 eV above one that spread or went elsewhere. A formation energy has the Fermi level at the same method's conduction edge and has Kumagai and Oba's correction for a charge's images. A level (q/q′) is the Fermi level at which those charges' lowest forms tie. Unless they say otherwise, levels are counted from the same method's conduction edge in the perfect cell, with its atoms at rest, so a positive one is in the band. The valence edge is that cell's highest filled level, and a level under it means that the holes would rather be in the band. Two charges' forms may lie at different places, and what is calculated from both then includes the energy of that move. A site that has no such form, as one that traps nothing, has no value. At 30 sites of ten such defects in three compositions, r²SCAN's search was repeated with up to twice the starts and other random shakes. Of their 55 forms, 51 kept their energy within 0.05 eV. The other four differed by 0.3 to 0.5 eV (20 to 35% of r²SCAN's mean gap), two each way, so a search can miss a lower form. In cells four times as large, relaxed again in r²SCAN at the lower cutoff and with no new search, 55 formation energies moved by 0.13 eV, and 39 levels by 0.12 (root mean squares; both about 9% of that gap). Those of charged added O, of two holes and of two trapped electrons moved by up to 0.5. One lone hole spread further there. At the same structures, 16 r²SCAN levels differed in VASP by 0.04 eV, and 47 formation energies by 0.08 (root mean squares; 3 and 6% of that gap). From each method's conduction edge, 27 two-electron levels of added O, and of N, F or Cl in an O's place, lay on average 0.60 eV higher in r²SCAN than in the RPA with G₀W₀'s edge, and 0.42 higher in HSE06 (20 and 14% of G₀W₀'s gap). DD-PBE0's and HISS's differed from the RPA's by 2 and 4% of it (root mean squares). No energy or level of this defect in an amorphous film was compared with a measurement, so those and their trends with composition are unchecked. We found no sound measured energy of a peroxide of In, Ga or Zn. In crystals, the enthalpies of making Li₂O₂, SrO₂ and BaO₂ from their metals' oxides and O₂ were compared with measured ones, at 298 K and with r²SCAN's harmonic modes. HSE06's were too high by 0.29 eV for each added O (a root mean square; 49% of their size), which misses our bar of 0.2 eV, DD-PBE0's by 49%, HISS's by 41% and r²SCAN's by 27%. HSE06's changes between metals were off by 17% of the measured changes, within our bar of 50%. In crystalline β-Ga₂O₃ a spin resonance is put down to a hole that traps itself on one O, though that is disputed. r²SCAN's search found none there, which is a miss. HSE06's direct relaxation was added after that, and so doesn't count, but traps one, with its level 0.14 eV (3% of the gap) over the valence edge. HSE06's gap of amorphous InGaZnO₄ is 21% under measured ones, and DD-PBE0's and HISS's are 8 to 9% over."], "members": [{"member": "cell 1, site 99", "note": "Its defect led to a lower form of the cell.", "HSE06, relaxed": 1.68}, {"member": "cell 2, site 95", "HSE06, relaxed": 1.72}, {"member": "cell 3, site 91", "HSE06, relaxed": 2.04}, {"member": "cell 4, site 81", "r²SCAN": 1.22, "HSE06": 1.85, "DD-PBE0": 2.23, "HISS": 2.51, "HSE06, relaxed": 1.78}, {"member": "cell 5, site 140", "r²SCAN": 1.15, "HSE06": 1.6, "DD-PBE0": 1.97, "HISS": 2.21, "HSE06, relaxed": 1.63}, {"member": "cell 6, site 128", "HSE06, relaxed": 1.58}, {"member": "cell 7, site 151", "HSE06, relaxed": 1.81}], "agreement": {"margin": 0.05, "all methods": {"on_each_member's_sign": {"agree": 2, "disagree": 0}, "on_each_pair's_order": {"agree": 1, "disagree": 0}}, "r²SCAN against HSE06, relaxed": {"on_each_member's_sign": {"agree": 2, "disagree": 0}, "on_each_pair's_order": {"agree": 1, "disagree": 0}, "mean_difference": -0.52, "mean_absolute_difference_as_percent_of_the_mean_size": 30.5, "mean_absolute_difference_in_changes_between_members_as_percent_of_their_mean_size": 53.3}, "HSE06 against HSE06, relaxed": {"on_each_member's_sign": {"agree": 2, "disagree": 0}, "on_each_pair's_order": {"agree": 1, "disagree": 0}, "mean_difference": 0.02, "mean_absolute_difference_as_percent_of_the_mean_size": 2.9, "mean_absolute_difference_in_changes_between_members_as_percent_of_their_mean_size": 66.7}, "DD-PBE0 against HSE06, relaxed": {"on_each_member's_sign": {"agree": 2, "disagree": 0}, "on_each_pair's_order": {"agree": 1, "disagree": 0}, "mean_difference": 0.395, "mean_absolute_difference_as_percent_of_the_mean_size": 23.2, "mean_absolute_difference_in_changes_between_members_as_percent_of_their_mean_size": 73.3}, "HISS against HSE06, relaxed": {"on_each_member's_sign": {"agree": 2, "disagree": 0}, "on_each_pair's_order": {"agree": 1, "disagree": 0}, "mean_difference": 0.655, "mean_absolute_difference_as_percent_of_the_mean_size": 38.4, "mean_absolute_difference_in_changes_between_members_as_percent_of_their_mean_size": 100.0}}}]}